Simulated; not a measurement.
{"formula": "RbTbS2", "space_group": "R-3m", "property": "dielectric response", "method": {"name": "r²SCAN perturbation theory for the field, and r²SCAN+rVV10 finite displacements for the vibrations, at 0 K", "program": "our DFT code", "known_error": "In our tests against measurements, in r²SCAN, electronic permittivities of main-group and closed-shell compounds were typically 4% too high (65 crystals), and static ones under 20 were 4% off (85, mostly measured at room temperature), but no tested crystal had 4f in the core without being an oxide."}, "notes": ["The indices and the reflectance, at normal incidence, hold well below the gap and above the vibrations, and the polarisability is by Clausius and Mossotti's relation. A single permittivity is a mean over directions, and the single index and the reflectance follow from the mean electronic permittivity. The principal indices are listed lowest first, and the birefringence is their spread.", "Tensors have x along a and y in the plane of a and b, and a Born tensor is that of the atom at its site's listed position, with a row for each direction of the field.", "The listed frequencies are harmonic, at Γ and transverse, with each degenerate set given once. Stability away from Γ wasn't calculated.", "The remaining notes are on the crystal's structure and ground state.", "Tb is calculated as trivalent, with its 4f electrons held in the core, so their moment and levels are left out. Its PAW file is pslibrary's, regenerated with an added f projector that was set by agreement with VASP.", "The gap in r²SCAN+rVV10 is usually too narrow, but the 4f levels that are left out, above all Pr's and Tb's, can really lie inside a wide gap, and make the real one narrower still."], "structure": {"cell": {"a": 4.058, "c": 22.838}, "sites": [["Rb", "3a", 0, 0, 0], ["Tb", "3b", 0, 0, 0.5], ["S", "6c", 0, 0, 0.2315]], "relaxed_in": "r²SCAN+rVV10", "starting_structure": "a measured one from the Crystallography Open Database"}, "values": {"static_permittivity": 11.2, "electronic_permittivity": 4.52, "ionic_permittivity": 6.66, "refractive_index": 2.13, "principal_refractive_indices": [1.973, 2.198, 2.198], "birefringence": 0.224, "reflectance_below_the_gap": 0.13, "electronic_polarisability_Å3_per_formula_unit": 14.0, "static_permittivity_tensor": [[13.1, 0, 0], [0, 13.1, 0], [0, 0, 7.27]], "electronic_permittivity_tensor": [[4.83, 0, 0], [0, 4.83, 0], [0, 0, 3.89]], "born_charges_e": [{"site": "Rb", "mean": 1.29, "tensor": [[1.03, 0, 0], [0, 1.03, 0], [0, 0, 1.81]]}, {"site": "Tb", "mean": 3.52, "tensor": [[4.31, 0, 0], [0, 4.31, 0], [0, 0, 1.95]]}, {"site": "S", "mean": -2.41, "tensor": [[-2.67, 0, 0], [0, -2.67, 0], [0, 0, -1.88]]}], "infrared_active_frequencies_cm-1": [75, 126, 177, 240], "permittivity_that_each_adds": [0.01, 0.52, 5.53, 0.6], "other_optical_frequencies_cm-1": [217, 278], "highest_polar_longitudinal_frequency_cm-1": 295}, "ground_state": {"method": "r²SCAN+rVV10", "program": "our DFT code", "energy_above_hull_meV_per_atom": 0, "magnetic_order_without_4f_moments": "none"}, "notes_on_the_results": {"notes": ["Of the 6.66 that the ions add to the mean permittivity, 5.53 comes from the vibration at 177 cm⁻¹ (kinetic energy 78% S and 20% Tb) and 0.60 from that at 240 cm⁻¹ (71% S and 29% Tb). The lowest vibration that adds 0.1 or more is at 126 cm⁻¹ (72% Rb and 19% Tb), and adds 0.52. The polar vibrations' mean frequency, weighted by what each adds and taken over inverse squares, is 174 cm⁻¹.", "The lowest optical vibration's kinetic energy is 70% Rb and 29% Tb, and the highest one's 100% S.", "The structure's symmetry forbids piezoelectricity."]}, "run_times": {"this_property": ["Our DFT code, r²SCAN+rVV10 finite-difference Γ-point phonons with their ground state (4 atoms, 100 k-points): 3.7 min on 4 vCPUs (AMD EPYC).", "Our DFT code, r²SCAN DFPT permittivity and Born charges with their ground state (4 atoms, 100 k-points, 240-point k-mesh for the field's response in a reduced basis, 1,400-point k-mesh for the sum of the electric susceptibility): 2.3 min on 4 vCPUs (AMD EPYC).", "Together these used 24 vCPU-minutes."]}}